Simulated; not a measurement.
{"formula": "LaRh3B", "space_group": "Pm-3m", "property": "magnetic moments under pressure", "method": {"name": "r²SCAN, from cells of slightly less and more volume with the shape and atoms relaxed, at 0 K", "program": "dft", "known_error": "In our tests of r²SCAN on three strongly magnetic metals, the net moment's fall with pressure was within 12% of the measured one in two of them, but three times too small in YFe₂, and in 29 crystals whose d ln m/d ln V was 1 or more, another meta-GGA found no magnetic order in half, and typically differed by a factor of two in the rest."}, "caution": "The crystal's structure or ground state is in some doubt; see the notes after the results.", "values": {"log_moment_slope_with_log_volume": 4.34, "hydrostatic_bulk_modulus_GPa": 176}, "structure": {"cell": {"a": 4.258}, "sites": [["La", "1a", 0, 0, 0], ["Rh", "3c", 0, 0.5, 0.5], ["B", "1b", 0.5, 0.5, 0.5]], "relaxed_in": "r²SCAN", "starting_structure": "a measured one from the Crystallography Open Database"}, "ground_state": {"method": "r²SCAN", "program": "dft", "energy_above_hull_meV_per_atom": 0, "magnetic_order": "ferromagnetic", "kind_of_order_is_decided_in_this_method": false}, "notes_on_the_results": {"notes": ["With 2% less and more volume (steps of 0.02 in ln V), and the shape and atoms relaxed, in the same magnetic order, the pressure changes by +3.68 and −3.36 GPa, which is a bulk modulus of 176 GPa.", "The integral of the spin density's size, which is 0.16 μB per atom, changes by −9.69% when squeezed and by +7.67% when stretched, so d ln m/d ln V is 4.34. The net moment changes by −0.048 and +0.036 μB per formula unit.", "The remaining notes are on the crystal's structure and ground state.", "The magnetic order is undecided, since the lowest states are too close to rank with confidence. DFT often gives a metal weak moments that the real one lacks, so this one's may not be real."]}, "run_times": {"this_property": ["r²SCAN relaxation in a fixed cell, 3 runs (5 atoms, 1,024 k-points, spin-polarised, 1 step): 12 to 13 s each on 4 vCPUs (AMD EPYC), summing to 38 s."]}}